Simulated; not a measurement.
{"formula": "K6NbP4", "space_group": "P6_3mc", "property": "relaxed structure and formation energy", "method": {"name": "r²SCAN+rVV10", "program": "dft", "known_error": "On compounds with a large volume per atom in our tests, it missed measured formation enthalpies by 0.06 eV per atom and volumes by 1.7% on average. Its competing phases and elements may have used any of our builds. Put on one zero, their energies agreed within 0.13 meV per atom in nine of ten, but about one magnetic run in fifty ended in another state."}, "notes": ["A learned potential took the relaxation's first steps, and DFT finished it. No distortion of lower symmetry was looked for, except any that an order of spins or orbitals brings, so the crystal may be unstable against one.", "The hull is built from a list of measured and predicted phases of these elements, in the same method. Most of those were relaxed by a learned potential and then loosely by DFT, which in a few left the potential's cell as it was.", "In our tests the cohesive energies of 22 transition metals missed by 0.4 eV per atom on average, and a compound carries its elements' errors in proportion.", "The states at the Fermi level are averaged over about 0.1 eV.", "A label such as K1 counts that element's sites, in the structure's order.", "The formation energy is relative to bcc K, bcc Nb and black P (measured enthalpies usually start from red P or else from white P, which lies higher).", "Our list of phases has no other structure of this formula, so none was compared.", "r²SCAN+rVV10 can give a metal moments that are too large, or that the real one lacks, and can choose the wrong order."], "structure": {"cell": {"a": 10.13, "c": 7.939}, "sites": [["K", "6c", 0.1444, 0.8556, 0], ["K", "6c", 0.4685, 0.5315, 0.3132], ["Nb", "2b", "1/3", "2/3", 0.7031], ["P", "2b", "1/3", "2/3", 0.0031], ["P", "6c", 0.2026, 0.7974, 0.6113]], "relaxed_in": "r²SCAN+rVV10", "before_relaxation": {"source": "a calculated one from the Alexandria database", "space_group": "P6_3mc", "cell": {"a": 10.205, "c": 8.075}, "sites": [["K", "6c", 0.1447, 0.8553, 0], ["K", "6c", 0.4675, 0.5325, 0.3177], ["Nb", "2b", "1/3", "2/3", 0.7079], ["P", "2b", "1/3", "2/3", 0.0052], ["P", "6c", 0.2028, 0.7972, 0.6157]]}}, "values": {"formation_energy_eV_per_atom": -0.577, "energy_above_hull_meV_per_atom": 38, "cohesive_energy_eV_per_atom": 2.99, "band_gap_eV": 0.0, "states_at_fermi_level_per_eV_per_atom": 0.9, "unenhanced_sommerfeld_coefficient_mJ_per_K2_per_mol_of_atoms": 2.13, "density_g_per_cm3": 2.13, "volume_Å3_per_atom": 32.07, "magnetic_order": "ferromagnetic", "kind_of_order_is_decided_in_this_method": true, "net_moment_μB_per_formula_unit": 1.0, "dimensions_of_bonding": 3, "is_polar": true, "nearest_neighbours_Å": {"Nb–P": 2.38, "K–P": 3.25}, "neighbours": {"K1": "4 P (1 at 3.25, 2 at 3.29 and 1 at 3.31 Å) [KP₄, with angles of 72, 103, 109 and 139°]", "K2": "6 P at 3.32 to 3.79 Å, 1 Nb at 3.58 Å and 2 K at 3.71 Å", "Nb": "4 P (1 at 2.38 and 3 at 2.41 Å) [NbP₄ tetrahedron]", "P1": "1 Nb at 2.38 Å and 9 K (3 at 3.31, 3 at 3.42 and 3 at 3.79 Å)", "P2": "1 Nb at 2.41 Å and 7 K at 3.25 to 3.46 Å"}, "lowest_mixture_of_other_formulas": [{"formula": "K7NbP4", "space_group": "Pmn2_1", "share_of_atoms": 0.755, "formation_energy_eV_per_atom": -0.594, "structure_is_by_analogy": true}, {"formula": "K5P4", "space_group": "C2/m", "share_of_atoms": 0.189, "formation_energy_eV_per_atom": -0.547, "structure_is_by_analogy": true}, {"formula": "NbP", "space_group": "I4_1md", "share_of_atoms": 0.056, "formation_energy_eV_per_atom": -1.126, "structure_is_from": "the Materials Project"}], "energy_above_that_mixture_meV_per_atom": 38}, "notes_on_the_results": {"notes": ["The relaxed crystal is itself among the listed phases, one from Alexandria.", "Its Fermi level lies less than 0.1 eV below a gap of about 1.4 eV, with 2 holes between them for every 22 atoms."]}, "run_times": {"relaxation_and_ground_state": ["The learned potential PET-MAD, first guess at the structure, which DFT may not use (22 atoms): 14 s on 4 vCPUs (Intel Xeon).", "r²SCAN+rVV10 single point, 15 runs: from 14 s (22 atoms, 80 k-points, light settings) to 2.6 min (44 atoms, 126 k-points, spin-polarised) on 16 vCPUs, summing to 11 min.", "r²SCAN+rVV10 relaxation, 2 runs (22 atoms, 80 k-points): 18 s (4 steps) and 57 s (spin-polarised, 5 steps) on 16 vCPUs (Intel Xeon).", "r²SCAN+rVV10 single point with band energies, 2 runs (22 atoms, 252 k-points, spin-polarised): 64 s (bands at 26 k-points) and 81 s (bands at 64 k-points) on 16 vCPUs (Intel Xeon).", "Together these used 3.8 vCPU-hours."]}}